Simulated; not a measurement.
{"formula": "ZnTcF6", "space_group": "P-31c", "property": "relaxed structure and formation energy", "method": {"name": "r²SCAN", "program": "dft", "known_error": "On oxides and halides in our tests, it missed measured formation enthalpies by 0.07 eV per atom and volumes by 1% on average. Its competing phases and elements may have used any of our builds. Put on one zero, their energies agreed within 0.13 meV per atom in nine of ten, but about one magnetic run in fifty ended in another state."}, "notes": ["A learned potential took the relaxation's first steps, and DFT finished it. No distortion of lower symmetry was looked for, except any that an order of spins or orbitals brings, so the crystal may be unstable against one.", "The hull is built from a list of measured and predicted phases of these elements, in the same method. Most of those were relaxed by a learned potential and then loosely by DFT, which in a few left the potential's cell as it was.", "In our tests the cohesive energies of 22 transition metals missed by 0.4 eV per atom on average, and a compound carries its elements' errors in proportion.", "The density takes Tc's mass number as 98.", "The formation energy is relative to hcp Zn, hcp Tc and F₂ molecules.", "Technetium has no stable isotope, so this crystal is radioactive.", "Its gap is called direct or indirect in the zone of the magnetic cell, which is twice as large as the crystal's primitive cell and folds its bands.", "r²SCAN can choose the wrong magnetic order, or give one to a crystal that really has none."], "caution": "Some of these results are doubtful; see the notes after them.", "structure": {"cell": {"a": 4.976, "c": 9.358}, "sites": [["Zn", "2c", "1/3", "2/3", 0.25], ["Tc", "2b", 0, 0, 0], ["F", "12i", 0.0215, 0.3272, 0.1215]], "relaxed_in": "r²SCAN", "before_relaxation": {"source": "a calculated one from the Alexandria database", "space_group": "P-31c", "cell": {"a": 5.102, "c": 9.501}, "sites": [["Zn", "2c", "1/3", "2/3", 0.25], ["Tc", "2b", 0, 0, 0], ["F", "12i", 0.0269, 0.3264, 0.1209]]}}, "values": {"formation_energy_eV_per_atom": -2.519, "energy_above_hull_meV_per_atom": 6, "cohesive_energy_eV_per_atom": 4.14, "band_gap_eV": 2.75, "gap_is_direct": false, "least_direct_gap_eV": 2.79, "density_g_per_cm3": 4.59, "volume_Å3_per_atom": 12.54, "magnetic_order": "antiferromagnetic", "kind_of_order_is_decided_in_this_method": true, "net_moment_μB_per_formula_unit": 0.0, "dimensions_of_bonding": 3, "is_polar": false, "nearest_neighbours_Å": {"Tc–F": 1.94, "Zn–F": 2.02}, "neighbours": {"Zn": "6 F at 2.02 Å [ZnF₆ octahedron, angles 87 to 97°]", "Tc": "6 F at 1.94 Å [TcF₆ octahedron]", "F": "1 Tc at 1.94 Å and 1 Zn at 2.02 Å (Tc–F–Zn 138°)"}, "shortest_distances_of_other_pairs_Å": {"Zn–Tc": 3.7}, "lowest_mixture_of_other_formulas": [{"formula": "TcF4", "space_group": "Fdd2", "share_of_atoms": 0.625, "formation_energy_eV_per_atom": -2.376, "structure_is_from": "our own calculations"}, {"formula": "ZnF2", "space_group": "P4_2/mnm", "share_of_atoms": 0.375, "formation_energy_eV_per_atom": -2.591, "structure_is_from": "the Materials Project"}], "energy_above_that_mixture_meV_per_atom": -62}, "notes_on_the_results": {"notes": ["The lowest orders that were compared lie within 1 meV per magnetic atom of each other, so in this method the crystal would order only below about 10 K, if at all, unless other pairs of spins couple more strongly.", "Through its 6 F, Zn shares corners with 6 Tc. Through its 6 F, Tc shares corners with 6 Zn.", "The crystal lies 6 meV per atom above another structure of this formula, one built by analogy with a form of ZnMnF₆, in space group R-3. That structure has a formation energy of −2.525 eV per atom and 12.8 Å³ per atom, and is listed with 8 atoms in its primitive cell. On its own mesh of k-points, that structure's gap is 2.6 eV in r²SCAN (a full calculation may find another magnetic order, and a gap that differs by about 1 eV).", "Without a U, the gap in r²SCAN of a compound with moments on an open d shell can be several times too narrow."]}, "run_times": {"relaxation_and_ground_state": ["The learned potential PET-MAD, first guess at the structure, which DFT may not use (16 atoms): 14 s on 4 vCPUs (Intel Xeon).", "r²SCAN single point, 6 runs: from 11 s (16 atoms, 48 k-points, spin-polarised, light settings) to 27 s (32 atoms, 32 k-points, spin-polarised, light settings) on 4 vCPUs (Intel Xeon), summing to 1.8 min.", "r²SCAN single point, 6 runs (spin-polarised): from 6 s (32 atoms, 32 k-points, light settings) to 31 s (32 atoms, 128 k-points) on 16 vCPUs, summing to 93 s.", "r²SCAN relaxation (16 atoms, 75 k-points, spin-polarised, 6 steps): 10 s on 16 vCPUs (Intel Xeon).", "r²SCAN single point with band energies, 2 runs (32 atoms, 128 k-points, spin-polarised): 63 s (bands at 55 k-points) and 2.2 min (bands at 70 k-points) on 16 vCPUs (Intel Xeon).", "Together these used 87 vCPU-minutes."]}}